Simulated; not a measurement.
{"formula": "MnSb2H4F16", "space_group": "P-1", "property": "electric field gradients and quadrupole couplings", "method": {"name": "r²SCAN+U+rVV10 (U = 1.7 eV on Mn)", "program": "dft", "known_error": "In our tests on 74 crystals, none a known magnet or with a U, 83 quadrupole couplings lay typically 10% from the measured ones, but small ones can be far off, and in four salts with nearly degenerate d orbitals Fe's Mössbauer splittings were mostly 1.6 to 3 times too large."}, "notes": ["The gradients are for atoms at rest. Vzz is the tensor's principal value of largest size. A coupling is the size of eQVzz/h, for the isotope's tabulated quadrupole moment Q (Stone, IAEA, INDC(NDS)-0833, 2021). A site's number counts its element's sites in the structure's order.", "Spin–orbit coupling is left out, which can move the gradients at and beside Sb. In our tests it moved some heavy elements' by next to nothing, and Bi's in Bi₂Se₃ by over half.", "The gradients are those of the magnetic state, whose order, uneven filling of the orbitals or slight distortion can give a site a gradient or an asymmetry that the structure's symmetry forbids. Where it makes a site's atoms differ, the largest is given. An NQR line leaves out the hyperfine field of that order, which would split it.", "Our tests had no ²H.", "The remaining notes are on the crystal's structure and ground state.", "In our tests on five chlorides and bromides, the gap in r²SCAN with a U was up to 1.5 eV too narrow. We have tested no fluoride, whose gap may be several eV too narrow.", "r²SCAN+U+rVV10 can choose the wrong magnetic order, or give one to a crystal that really has none."], "caution": "The crystal's structure or ground state is in some doubt; see the notes after the results.", "values": {"sites": {"Mn": {"Vzz_1e21_V_per_m2": -2.26, "asymmetry": 0.09, "isotope": "55Mn", "quadrupole_coupling_size_MHz": 18.0, "highest_NQR_line_MHz": 5.4}, "Sb": {"Vzz_1e21_V_per_m2": -9.98, "asymmetry": 0.64, "Vzz_axis": "towards a neighbouring F", "isotope": "121Sb", "quadrupole_coupling_size_MHz": 131, "highest_NQR_line_MHz": 36.8}, "H1": {"Vzz_1e21_V_per_m2": 2.6, "asymmetry": 0.04, "isotope": "2H", "quadrupole_coupling_size_MHz": 0.18, "highest_NQR_line_MHz": 0.137}, "H2": {"Vzz_1e21_V_per_m2": 3.53, "asymmetry": 0.03, "isotope": "2H", "quadrupole_coupling_size_MHz": 0.244, "highest_NQR_line_MHz": 0.185}, "F1": {"Vzz_1e21_V_per_m2": 21.2, "asymmetry": 0.31}, "F2": {"Vzz_1e21_V_per_m2": 18.9, "asymmetry": 0.31}, "F3": {"Vzz_1e21_V_per_m2": 16.6, "asymmetry": 0.11}, "F4": {"Vzz_1e21_V_per_m2": 15.1, "asymmetry": 0.15}, "F5": {"Vzz_1e21_V_per_m2": 14.7, "asymmetry": 0.14}, "F6": {"Vzz_1e21_V_per_m2": 17.1, "asymmetry": 0.01}, "F7": {"Vzz_1e21_V_per_m2": 16.9, "asymmetry": 0.03}, "F8": {"Vzz_1e21_V_per_m2": 17.3, "asymmetry": 0.01}}}, "structure": {"cell": {"a": 5.049, "b": 5.874, "c": 9.14, "alpha": 89.61, "beta": 91.03, "gamma": 91.38}, "sites": [["Mn", "1a", 0, 0, 0], ["Sb", "2i", 0.4814, 0.7346, 0.7381], ["H", "2i", 0.061, 0.7416, 0.2426], ["H", "2i", 0.0243, 0.748, 0.4625], ["F", "2i", 0.087, 0.2511, 0.6229], ["F", "2i", 0.1416, 0.7524, 0.146], ["F", "2i", 0.1695, 0.7434, 0.6185], ["F", "2i", 0.2174, 0.2452, 0.1275], ["F", "2i", 0.3269, 0.9657, 0.8599], ["F", "2i", 0.321, 0.5196, 0.8614], ["F", "2i", 0.3556, 0.4887, 0.3704], ["F", "2i", 0.3594, 0.0305, 0.37]], "relaxed_in": "r²SCAN+U+rVV10 (U = 1.7 eV on Mn)", "starting_structure": "a guess, made by putting other elements into another crystal's structure, and relaxing or resizing it with learned potentials"}, "ground_state": {"method": "r²SCAN+U+rVV10", "program": "dft", "energy_above_hull_meV_per_atom": 0, "magnetic_order": "ferromagnetic", "kind_of_order_is_decided_in_this_method": false}, "notes_on_the_results": {"notes": ["By Löwdin's projections, Sb's p orbital along the axis of Vzz holds 0.48 electrons, and the two across it 0.48 each on average. These counts move charge from anions to cations, so they compare only between sites with like neighbours, and to about 0.03 electron. In our tests an imbalance of under 0.2 electron followed the gradient poorly.", "The remaining notes are on the crystal's structure and ground state.", "The magnetic order is undecided, since the lowest states are too close to rank with confidence.", "The gap depends on the order: in r²SCAN+U+rVV10 and on the same k-points, another state, with opposed spins and no net moment, has a gap that is 0.06 eV wider."]}, "run_times": {"this_property": ["r²SCAN+U+rVV10 single point with electric field gradients (23 atoms, 160 k-points, spin-polarised): 43 s on 16 vCPUs (Intel Xeon).", "r²SCAN+U+rVV10 single point (23 atoms, 160 k-points, spin-polarised): 1.8 min on 16 vCPUs (Intel Xeon).", "Together these used 40 vCPU-minutes."]}}